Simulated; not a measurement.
{"formula": "Zr3Cu4Ga4", "space_group": "Immm", "property": "orbital make-up of the electronic states", "method": {"name": "r²SCAN, with Löwdin's projections of the states", "program": "our DFT code", "known_error": "In our tests on 61 crystals, our DFT code and VASP agreed within 0.05 eV on a centre and 1 point on a share nine times in ten, but another choice of orbitals often changes a share by 10 to 60% of itself, and typically moves a centre by 0.1 eV, or by 0.3 for an early metal's d and 0.7 for a metal's p."}, "notes": ["Our DFT code projects the states on free atoms' orbitals, made orthogonal by Löwdin's method, and our own script averages over energy, so counts and shares are approximate.", "A shell's centre is the mean energy of the middle 80% of its filled states, over all its element's atoms, and its marks are the means around their 10% and 90% points. Its count includes its share of the bonds, so a formally empty shell has one too.", "Energies are from the Fermi level, and states are counted down to −12 eV, or −17 for Zr 4d, Ga 4s and Ga 4p. A shell may have gaps between its marks, so its centre is a mean and needn't be a level. Weight in a distant band can pull a mark far out, and the centre too.", "Densities of states are of both spins, and are converged to about 5%, except beside narrow peaks and in dips. Those at the Fermi level are averaged over about 0.1 eV, so beside a steep edge they take in its tail.", "The rest of the states lies in shells that aren't named, such as most elements' outer s, or in no orbital, as between the atoms. Most metals' empty p shells aren't projected on, so their neighbours' counts and shares take in part of that weight."], "structure": {"cell": {"a": 4.05, "b": 6.421, "c": 13.347}, "sites": [["Zr", "2a", 0, 0, 0], ["Zr", "4j", 0.5, 0, 0.3743], ["Cu", "8l", 0, 0.3058, 0.3268], ["Ga", "4h", 0, 0.1965, 0.5], ["Ga", "4i", 0, 0, 0.2147]], "relaxed_in": "r²SCAN", "starting_structure": "a calculated one, made by putting other elements into a structure from the Materials Project or the Crystallography Open Database and relaxing it with the learned potential PET-OMat"}, "values": {"filled_shells": {"Zr 4d": {"electrons_per_atom": 3.0, "centre_eV": -1.92, "lower_mark_eV": -5.8, "upper_mark_eV": -0.3}, "Cu 3d": {"electrons_per_atom": 9.7, "centre_eV": -3.3, "lower_mark_eV": -4.2, "upper_mark_eV": -2.2}, "Ga 4s": {"electrons_per_atom": 1.2, "centre_eV": -6.83, "lower_mark_eV": -8.8, "upper_mark_eV": -2.5}, "Ga 4p": {"electrons_per_atom": 2.7, "centre_eV": -2.62, "lower_mark_eV": -6.0, "upper_mark_eV": -0.5}}, "states_at_the_fermi_level_per_eV_per_atom": 0.31, "mean_states_per_eV_per_atom_in_ranges_from_the_fermi_level": {"−1.5 to 0 eV": 0.67, "−0.3 to 0 eV": 0.46, "0 to 0.3 eV": 0.25, "0 to 1.5 eV": 0.36}, "shares_at_the_fermi_level_percent": {"Zr 4d": 52, "Ga 4p": 27, "Cu 3d": 13, "Ga 4s": 2, "the rest": 6}, "states_at_the_fermi_level_per_eV_per_atom_of_its_element": {"Zr 4d": 0.59, "Cu 3d": 0.11, "Ga 4s": 0.014, "Ga 4p": 0.23}}, "ground_state": {"method": "r²SCAN", "program": "our DFT code", "energy_above_hull_meV_per_atom": 0, "magnetic_order": "none"}, "notes_on_the_results": {"notes": ["Within 1.5 eV of the Fermi level the density of states, per eV and atom and averaged over about 0.1 eV, is highest (0.91) at −0.50 eV. Within 1.5 eV of the Fermi level it is lowest (0.22) at +0.30 eV."]}, "run_times": {"this_property": ["Our DFT code, r²SCAN single point with density of states (11 atoms, 9×9×9 k-mesh, 17×17×17 k-mesh for the density of states): 56 s on 16 vCPUs (AMD EPYC)."]}}